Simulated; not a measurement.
{"formula": "Li7Nb8O24", "space_group": "P1", "property": "electric field gradients and quadrupole couplings", "method": {"name": "r²SCAN", "program": "dft", "known_error": "In our tests on 74 crystals, none a known magnet or with a U, 83 quadrupole couplings lay typically 10% from the measured ones, but small ones can be far off, and in four salts with nearly degenerate d orbitals Fe's Mössbauer splittings were mostly 1.6 to 3 times too large."}, "notes": ["The gradients are for atoms at rest. Vzz is the tensor's principal value of largest size. A coupling is the size of eQVzz/h, for the isotope's tabulated quadrupole moment Q (Stone, IAEA, INDC(NDS)-0833, 2021). A site's number counts its element's sites in the structure's order.", "The gradients are those of the magnetic state, whose order, uneven filling of the orbitals or slight distortion can give a site a gradient or an asymmetry that the structure's symmetry forbids. Where it makes a site's atoms differ, the largest is given. An NQR line leaves out the hyperfine field of that order, which would split it.", "The remaining notes are on the crystal's structure and ground state.", "Where the moments lie on non-metals, the gap in r²SCAN can be far narrower than a hybrid functional's.", "r²SCAN can choose the wrong magnetic order, or give one to a crystal that really has none."], "caution": "Some of these results are doubtful; see the notes after them.", "structure": {"cell": {"a": 5.182, "b": 8.871, "c": 9.72, "alpha": 72.71, "beta": 89.75, "gamma": 89.77}, "sites": [["Li", "1a", 0, 0, 0], ["Li", "1a", 0.0025, 0.2572, 0.2534], ["Li", "1a", 0.0182, 0.7565, 0.7623], ["Li", "1a", 0.494, 0.2551, 0.7418], ["Li", "1a", 0.4955, 0.509, 0.0083], ["Li", "1a", 0.492, 0.0109, 0.4985], ["Li", "1a", 0.4981, 0.758, 0.2464], ["Nb", "1a", 0.0118, 0.3603, 0.9247], ["Nb", "1a", 0.4991, 0.1205, 0.1725], ["Nb", "1a", 0.5008, 0.3725, 0.419], ["Nb", "1a", 0.5037, 0.8672, 0.9254], ["Nb", "1a", 0.5339, 0.6164, 0.683], ["Nb", "1a", 0.9968, 0.1168, 0.6722], ["Nb", "1a", 0.998, 0.6142, 0.1764], ["Nb", "1a", 0.9969, 0.8694, 0.4162], ["O", "1a", 0.1208, 0.4732, 0.076], ["O", "1a", 0.1263, 0.9638, 0.5792], ["O", "1a", 0.1758, 0.1699, 0.0747], ["O", "1a", 0.1801, 0.692, 0.5893], ["O", "1a", 0.1935, 0.7932, 0.0769], ["O", "1a", 0.2086, 0.2783, 0.5766], ["O", "1a", 0.306, 0.0428, 0.8288], ["O", "1a", 0.3178, 0.419, 0.8261], ["O", "1a", 0.3136, 0.5487, 0.3181], ["O", "1a", 0.3152, 0.9202, 0.3231], ["O", "1a", 0.3721, 0.2246, 0.326], ["O", "1a", 0.3806, 0.7201, 0.8332], ["O", "1a", 0.5893, 0.4773, 0.5776], ["O", "1a", 0.6241, 0.9756, 0.0783], ["O", "1a", 0.6828, 0.6706, 0.0783], ["O", "1a", 0.6877, 0.1706, 0.5733], ["O", "1a", 0.6863, 0.2977, 0.0717], ["O", "1a", 0.6862, 0.8002, 0.572], ["O", "1a", 0.8124, 0.548, 0.8251], ["O", "1a", 0.8041, 0.0505, 0.3234], ["O", "1a", 0.8144, 0.4172, 0.3208], ["O", "1a", 0.822, 0.9173, 0.8295], ["O", "1a", 0.8703, 0.729, 0.3239], ["O", "1a", 0.8744, 0.2254, 0.8241]], "relaxed_in": "r²SCAN", "starting_structure": "a calculated one from the Alexandria database"}, "values": {"sites": {"Li1": {"Vzz_1e21_V_per_m2": 0.06, "asymmetry": 0.47, "isotope": "7Li", "quadrupole_coupling_size_MHz": 0.058, "highest_NQR_line_MHz": 0.03}, "Li2": {"Vzz_1e21_V_per_m2": 0.085, "asymmetry": 0.35, "isotope": "7Li", "quadrupole_coupling_size_MHz": 0.082, "highest_NQR_line_MHz": 0.042}, "Li3": {"Vzz_1e21_V_per_m2": -0.082, "asymmetry": 0.7, "isotope": "7Li", "quadrupole_coupling_size_MHz": 0.08, "highest_NQR_line_MHz": 0.043}, "Li4": {"Vzz_1e21_V_per_m2": 0.041, "asymmetry": 0.64, "isotope": "7Li", "quadrupole_coupling_size_MHz": 0.039, "highest_NQR_line_MHz": 0.021}, "Li5": {"Vzz_1e21_V_per_m2": 0.104, "asymmetry": 0.09, "isotope": "7Li", "quadrupole_coupling_size_MHz": 0.1, "highest_NQR_line_MHz": 0.05}, "Li6": {"Vzz_1e21_V_per_m2": 0.072, "asymmetry": 0.54, "isotope": "7Li", "quadrupole_coupling_size_MHz": 0.07, "highest_NQR_line_MHz": 0.037}, "Li7": {"Vzz_1e21_V_per_m2": 0.069, "asymmetry": 0.38, "isotope": "7Li", "quadrupole_coupling_size_MHz": 0.067, "highest_NQR_line_MHz": 0.034}, "Nb1": {"Vzz_1e21_V_per_m2": -3.0, "asymmetry": 0.35, "Vzz_axis": "at 54° to its shortest bond (to O)", "isotope": "93Nb", "quadrupole_coupling_size_MHz": 23.2, "highest_NQR_line_MHz": 3.83}, "Nb2": {"Vzz_1e21_V_per_m2": 3.52, "asymmetry": 0.87, "Vzz_axis": "at 69° to its shortest bond (to O)", "isotope": "93Nb", "quadrupole_coupling_size_MHz": 27.2, "highest_NQR_line_MHz": 4.25}, "Nb3": {"Vzz_1e21_V_per_m2": 1.81, "asymmetry": 0.86, "Vzz_axis": "at 38° to its shortest bond (to O)", "isotope": "93Nb", "quadrupole_coupling_size_MHz": 14.0, "highest_NQR_line_MHz": 2.19}, "Nb4": {"Vzz_1e21_V_per_m2": 3.49, "asymmetry": 0.52, "Vzz_axis": "at 66° to its shortest bond (to O)", "isotope": "93Nb", "quadrupole_coupling_size_MHz": 27.0, "highest_NQR_line_MHz": 4.4}, "Nb5": {"Vzz_1e21_V_per_m2": -6.49, "asymmetry": 0.95, "Vzz_axis": "at 13° to its shortest bond (to O)", "isotope": "93Nb", "quadrupole_coupling_size_MHz": 50.2, "highest_NQR_line_MHz": 7.72}, "Nb6": {"Vzz_1e21_V_per_m2": -5.05, "asymmetry": 0.62, "Vzz_axis": "at 28° to its shortest bond (to O)", "isotope": "93Nb", "quadrupole_coupling_size_MHz": 39.1, "highest_NQR_line_MHz": 6.31}, "Nb7": {"Vzz_1e21_V_per_m2": 2.91, "asymmetry": 0.58, "Vzz_axis": "at 62° to its shortest bond (to O)", "isotope": "93Nb", "quadrupole_coupling_size_MHz": 22.5, "highest_NQR_line_MHz": 3.65}, "Nb8": {"Vzz_1e21_V_per_m2": -4.41, "asymmetry": 0.73, "Vzz_axis": "at 19° to its shortest bond (to O)", "isotope": "93Nb", "quadrupole_coupling_size_MHz": 34.1, "highest_NQR_line_MHz": 5.43}, "O1": {"Vzz_1e21_V_per_m2": 2.02, "asymmetry": 0.63, "isotope": "17O", "quadrupole_coupling_size_MHz": 1.25, "highest_NQR_line_MHz": 0.351}, "O2": {"Vzz_1e21_V_per_m2": 4.24, "asymmetry": 0.71, "isotope": "17O", "quadrupole_coupling_size_MHz": 2.63, "highest_NQR_line_MHz": 0.728}, "O3": {"Vzz_1e21_V_per_m2": 2.24, "asymmetry": 0.71, "isotope": "17O", "quadrupole_coupling_size_MHz": 1.39, "highest_NQR_line_MHz": 0.385}, "O4": {"Vzz_1e21_V_per_m2": 18.9, "asymmetry": 0.44, "isotope": "17O", "quadrupole_coupling_size_MHz": 11.7, "highest_NQR_line_MHz": 3.39}, "O5": {"Vzz_1e21_V_per_m2": 1.97, "asymmetry": 0.58, "isotope": "17O", "quadrupole_coupling_size_MHz": 1.22, "highest_NQR_line_MHz": 0.345}, "O6": {"Vzz_1e21_V_per_m2": 2.05, "asymmetry": 0.34, "isotope": "17O", "quadrupole_coupling_size_MHz": 1.27, "highest_NQR_line_MHz": 0.373}, "O7": {"Vzz_1e21_V_per_m2": 1.72, "asymmetry": 0.69, "isotope": "17O", "quadrupole_coupling_size_MHz": 1.06, "highest_NQR_line_MHz": 0.296}, "O8": {"Vzz_1e21_V_per_m2": 1.61, "asymmetry": 0.43, "isotope": "17O", "quadrupole_coupling_size_MHz": 0.994, "highest_NQR_line_MHz": 0.288}, "O9": {"Vzz_1e21_V_per_m2": 1.64, "asymmetry": 0.35, "isotope": "17O", "quadrupole_coupling_size_MHz": 1.02, "highest_NQR_line_MHz": 0.298}, "O10": {"Vzz_1e21_V_per_m2": 1.91, "asymmetry": 0.52, "isotope": "17O", "quadrupole_coupling_size_MHz": 1.18, "highest_NQR_line_MHz": 0.338}, "O11": {"Vzz_1e21_V_per_m2": 2.52, "asymmetry": 0.94, "isotope": "17O", "quadrupole_coupling_size_MHz": 1.56, "highest_NQR_line_MHz": 0.416}, "O12": {"Vzz_1e21_V_per_m2": 2.61, "asymmetry": 0.66, "isotope": "17O", "quadrupole_coupling_size_MHz": 1.62, "highest_NQR_line_MHz": 0.453}, "O13": {"Vzz_1e21_V_per_m2": -2.35, "asymmetry": 0.44, "isotope": "17O", "quadrupole_coupling_size_MHz": 1.45, "highest_NQR_line_MHz": 0.422}, "O14": {"Vzz_1e21_V_per_m2": 2.27, "asymmetry": 0.82, "isotope": "17O", "quadrupole_coupling_size_MHz": 1.41, "highest_NQR_line_MHz": 0.384}, "O15": {"Vzz_1e21_V_per_m2": -1.82, "asymmetry": 0.85, "isotope": "17O", "quadrupole_coupling_size_MHz": 1.12, "highest_NQR_line_MHz": 0.304}, "O16": {"Vzz_1e21_V_per_m2": -2.37, "asymmetry": 0.21, "isotope": "17O", "quadrupole_coupling_size_MHz": 1.47, "highest_NQR_line_MHz": 0.436}, "O17": {"Vzz_1e21_V_per_m2": -1.85, "asymmetry": 0.43, "isotope": "17O", "quadrupole_coupling_size_MHz": 1.14, "highest_NQR_line_MHz": 0.332}, "O18": {"Vzz_1e21_V_per_m2": -2.17, "asymmetry": 0.9, "isotope": "17O", "quadrupole_coupling_size_MHz": 1.34, "highest_NQR_line_MHz": 0.361}, "O19": {"Vzz_1e21_V_per_m2": 2.22, "asymmetry": 0.83, "isotope": "17O", "quadrupole_coupling_size_MHz": 1.38, "highest_NQR_line_MHz": 0.374}, "O20": {"Vzz_1e21_V_per_m2": 2.46, "asymmetry": 0.99, "isotope": "17O", "quadrupole_coupling_size_MHz": 1.52, "highest_NQR_line_MHz": 0.403}, "O21": {"Vzz_1e21_V_per_m2": -1.96, "asymmetry": 0.98, "isotope": "17O", "quadrupole_coupling_size_MHz": 1.21, "highest_NQR_line_MHz": 0.322}, "O22": {"Vzz_1e21_V_per_m2": -1.94, "asymmetry": 0.86, "isotope": "17O", "quadrupole_coupling_size_MHz": 1.2, "highest_NQR_line_MHz": 0.326}, "O23": {"Vzz_1e21_V_per_m2": -2.31, "asymmetry": 0.53, "isotope": "17O", "quadrupole_coupling_size_MHz": 1.43, "highest_NQR_line_MHz": 0.409}, "O24": {"Vzz_1e21_V_per_m2": -2.61, "asymmetry": 0.79, "isotope": "17O", "quadrupole_coupling_size_MHz": 1.61, "highest_NQR_line_MHz": 0.442}}}, "ground_state": {"method": "r²SCAN", "program": "dft", "energy_above_hull_meV_per_atom": 42, "magnetic_order": "ferromagnetic", "kind_of_order_is_decided_in_this_method": false}, "notes_on_the_results": {"notes": ["By Löwdin's projections, Nb5's d orbitals hold 3.04 electrons, and dxy + dx²−y² − (dxz + dyz)/2 − dz² is −0.08, with z along the axis of Vzz; Nb6's d orbitals hold 3.06 electrons, and dxy + dx²−y² − (dxz + dyz)/2 − dz² is −0.09, with z along the axis of Vzz; Nb8's d orbitals hold 3.04 electrons, and dxy + dx²−y² − (dxz + dyz)/2 − dz² is −0.03, with z along the axis of Vzz. These counts move charge from anions to cations, so they compare only between sites with like neighbours, and to about 0.03 electron. A positive imbalance makes Vzz more positive, but uneven p orbitals, which aren't counted, often outweigh it.", "Where the asymmetry is near 1, Vzz's sign and axis say little.", "The remaining notes are on the crystal's structure and ground state.", "The magnetic order is undecided, since the lowest states are too close to rank with confidence."]}, "run_times": {"this_property": ["r²SCAN single point with electric field gradients (39 atoms, 96 k-points, spin-polarised): 64 s on 16 vCPUs (AMD EPYC).", "r²SCAN single point (39 atoms, 96 k-points, spin-polarised): 2.5 min on 16 vCPUs (AMD EPYC).", "Together these used 57 vCPU-minutes."]}}